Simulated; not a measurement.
{"material": "amorphous SiO₂/largely crystalline HfO₂ with an oxide layer of 50% Lu and 50% P", "family": "dipole layers between amorphous silica and largely crystalline hafnia", "design": {"dopant": "P", "codopant": "Lu", "share": 50}, "added_cations_1e14_per_cm2": {"Lu": 3.63, "P": 3.63}, "method": "Learned potentials made this structure. NEP89 quenched the two films, and PET-MAD relaxed them, and then, with every mass set to 25 u, melted the middle of the stack at 5000 K, held it at 3200 K for 4.5 ps, cooled it to 1400 K in 9 ps and then to 100 K, and relaxed it. r²SCAN at 500 eV (PAW, Γ point, dipole correction) then relaxed it for up to 12 steps, towards 0.12 eV/Å. Atoms tagged 0 stayed where the potentials put them, and those tagged 2 moved as one body. The undoped stacks' and crystalline oxides' values were calculated beforehand in the DFT code, with the same PAW files. A threshold shift is the vacuum step of a blank, which is the same stack with a layer of HfO₂, less this stack's. In trials with P alone, no chain of bonds joined the silica to the hafnia in 3 of 16 cells. The shift of such a cell is that of two separate faces with the oxide between them, and not of a bonded gate stack.", "check_against_measurements": "This method missed its check: for six elements, differences between mean shifts were 0.32 V off, where 0.25 was allowed and predicting no change gives 0.44. That supports a large change's direction, and not its size. The other quantities are unchecked. No measured shift was compared for Lu. No measured shift was compared for P.", "limits": "There is no silicon channel, gate metal or fixed charge, and the layer was put at the interface by hand. The potentials have no explicit long-range electrostatics. PET-MAD's energies favour large dipoles more than r²SCAN's do, so it probably exaggerates differences between layers. The slab's free faces can set its gap. The melt's height is fixed by an assumed volume for each oxide, which the added thickness mostly repeats.", "note": "This is one small glass. Its step scatters from glass to glass by 0.6 to 1.2 V, depending on the layer, so only the mean of many is a prediction. A state's shares are as the DFT code divides it among the atoms, and another division would give other shares.", "zero_of_the_shifts": "The blank only adds HfO₂ to HfO₂, which should shift nothing, yet its vacuum step lies 0.26 ± 0.05 V from that of the stack with no layer, for an unknown cause. So the zero of these shifts is unsure by about that much, and those from the blank were mostly more negative than the measured ones.", "threshold_shift_of_all_cells_V": {"mean": -0.295, "standard_error": 0.094, "cells": 126, "mean_from_the_stack_with_no_layer": -0.034}, "r2SCAN": {"vacuum_step_hafnia_less_silica_eV": -1.171, "slab_gap_eV": 3.353, "highest_filled_state_shares": {"O": 0.91, "Si": 0.02, "Hf": 0.03, "P": 0.0, "Lu": 0.04}, "lowest_empty_state_shares": {"O": 0.4, "Si": 0.0, "Hf": 0.59, "P": 0.0, "Lu": 0.0}, "threshold_shift_V": -0.095, "largest_force_left_eV_per_angstrom": 0.259, "dopants": {"Lu": {"effective_coordination_number": 5.1, "oxygen_bond_angstrom": 2.174, "share_of_its_oxygens_on_Si": 0.45, "share_of_its_oxygens_on_Hf": 0.4}, "P": {"effective_coordination_number": 3.98, "oxygen_bond_angstrom": 1.536, "share_of_its_oxygens_on_Si": 0.12, "share_of_its_oxygens_on_Hf": 0.56}}, "Si_O_Si_bridges": 41, "oxygens_on_one_Si": 15, "O_O_bonds": 0}, "structure_from_the_learned_potentials": {"cell_angstrom": [10.5, 10.5, 30.0], "elements": "O O Si O O O O O O Si Si O Si Si Si O O O Si O O O Si O O O Si Si O O Si O O O Si O Si O O Si O O O O O Si O Si O Si Si O O Si Si Si O O O O O Si O O O O Si Si O O O O Hf O O Hf Hf O O Hf O O O Hf O O O O O O O O O Hf O O O Hf Hf O O Hf O Hf O O Hf O Hf O Hf O O O Hf O Hf Hf O O O O O Hf Hf O Hf Hf Hf Hf O O O O O O Hf O O O O Hf O O P O O Lu Lu Lu O P O O O P P O O O Lu O O O O O O O", "tags": "011110111000001011111011111000010110111000100010011000110110111011010101211221211111222112112222112221111222212121111222221121121111112211222222111111111111111111111111", "positions_angstrom": [[4.499, 5.243, 8.27], [1.783, 1.994, 9.822], [6.534, 3.763, 11.918], [6.785, 9.155, 12.593], [3.059, 6.426, 13.175], [5.368, 9.921, 8.099], [3.413, 5.724, 10.56], [0.934, 10.028, 10.397], [9.379, 5.42, 11.195], [0.792, 3.009, 8.92], [7.914, 2.068, 6.646], [8.447, 5.785, 8.779], [2.76, 0.124, 5.905], [0.438, 2.083, 6.135], [8.786, 6.562, 10.221], [2.792, 8.955, 5.492], [9.102, 0.443, 13.39], [10.015, 7.683, 10.122], [9.402, 3.81, 11.294], [7.477, 7.18, 10.963], [0.55, 2.169, 14.773], [0.823, 3.657, 5.75], [3.369, 6.895, 11.702], [5.762, 1.112, 10.09], [4.76, 0.082, 14.56], [5.484, 2.515, 12.19], [2.241, 0.53, 10.376], [3.788, 9.513, 8.293], [1.086, 4.467, 8.201], [6.609, 2.054, 5.64], [2.963, 7.455, 6.323], [0.483, 4.81, 14.824], [4.731, 3.863, 6.015], [2.188, 3.355, 13.214], [4.499, 4.774, 9.863], [4.02, 1.155, 5.487], [0.748, 3.534, 13.837], [10.443, 5.537, 17.325], [4.902, 7.533, 11.697], [8.201, 5.135, 7.322], [9.337, 1.757, 5.892], [6.716, 5.608, 6.753], [10.303, 8.84, 12.425], [8.079, 3.522, 7.35], [2.84, 0.066, 7.524], [6.01, 0.874, 8.515], [5.876, 4.786, 10.804], [5.057, 2.26, 6.173], [9.622, 5.495, 6.552], [0.31, 2.775, 18.126], [4.633, 1.967, 10.912], [3.342, 8.028, 7.8], [1.396, 0.926, 5.445], [5.08, 5.308, 6.74], [1.057, 5.584, 16.136], [6.636, 5.396, 14.553], [7.493, 1.018, 7.836], [2.06, 7.814, 11.218], [7.712, 1.783, 15.3], [1.676, 6.366, 6.34], [10.092, 3.468, 12.694], [6.473, 7.639, 12.213], [10.08, 3.229, 9.944], [4.261, 6.503, 5.942], [3.363, 9.966, 9.784], [7.899, 3.194, 11.274], [0.707, 5.04, 6.689], [0.629, 8.527, 10.985], [0.707, 1.94, 7.717], [4.102, 3.202, 10.008], [5.08, 1.998, 7.786], [3.371, 1.114, 11.55], [9.028, 4.794, 23.016], [5.82, 2.169, 20.34], [9.495, 2.682, 17.138], [3.776, 2.207, 24.121], [7.276, 2.208, 24.123], [4.828, 10.345, 17.093], [5.526, 6.156, 24.496], [0.15, 5.868, 20.344], [0.262, 1.445, 19.157], [0.271, 3.915, 19.319], [3.71, 1.77, 18.887], [8.51, 5.992, 17.628], [0.272, 8.93, 22.74], [9.029, 3.351, 24.545], [3.776, 8.929, 22.737], [1.779, 9.324, 18.453], [7.662, 4.317, 18.542], [3.78, 6.208, 22.538], [2.574, 5.056, 16.489], [8.848, 9.727, 20.717], [7.271, 8.928, 22.738], [9.021, 10.042, 23.023], [7.274, 6.209, 22.538], [9.022, 0.908, 24.496], [5.526, 2.805, 17.422], [0.192, 2.504, 20.916], [5.524, 10.046, 23.026], [7.281, 3.679, 22.73], [2.025, 3.349, 24.539], [7.262, 8.347, 20.265], [1.956, 9.794, 20.894], [8.956, 0.417, 19.089], [7.399, 1.358, 18.225], [0.277, 6.21, 22.536], [5.529, 4.796, 23.014], [5.525, 0.911, 24.502], [0.273, 7.453, 24.126], [8.675, 2.041, 20.458], [3.775, 7.454, 24.126], [3.762, 4.524, 19.115], [9.02, 8.597, 24.55], [9.274, 7.928, 16.817], [5.492, 0.796, 18.779], [0.698, 7.747, 20.019], [3.516, 3.29, 17.156], [0.275, 2.206, 24.12], [2.024, 6.154, 24.492], [3.779, 3.678, 22.728], [2.025, 0.907, 24.493], [0.272, 0.959, 22.537], [3.157, 7.821, 19.848], [9.585, 1.13, 15.577], [7.271, 7.453, 24.127], [6.747, 6.769, 13.627], [7.331, 3.039, 16.858], [2.024, 10.041, 23.021], [7.314, 3.536, 20.397], [4.069, 6.136, 20.354], [1.997, 5.326, 20.929], [5.951, 9.891, 20.205], [5.469, 4.569, 20.979], [0.053, 9.797, 14.796], [3.782, 0.959, 22.539], [2.024, 8.596, 24.549], [3.912, 2.986, 20.447], [5.785, 7.078, 20.132], [7.272, 0.959, 22.54], [0.277, 3.679, 22.726], [5.522, 8.6, 24.555], [2.028, 4.793, 23.014], [9.025, 6.156, 24.494], [5.527, 3.353, 24.541], [1.905, 8.723, 19.832], [9.858, 0.022, 17.222], [5.231, 5.279, 15.275], [6.86, 0.066, 14.022], [2.799, 1.488, 13.959], [3.579, 6.499, 15.122], [6.979, 7.304, 17.026], [10.427, 10.136, 13.285], [8.71, 6.794, 19.455], [9.107, 4.604, 21.009], [1.623, 2.688, 17.296], [4.118, 9.885, 15.806], [7.856, 8.56, 16.908], [2.618, 10.257, 15.732], [4.282, 8.379, 15.702], [6.882, 4.279, 13.387], [0.894, 9.002, 16.605], [2.092, 2.548, 21.085], [3.702, 2.508, 15.467], [1.157, 0.384, 12.847], [7.701, 4.936, 15.808], [1.437, 7.127, 15.799], [7.549, 9.518, 15.779], [7.721, 9.235, 18.331]]}, "structure_after_r2SCAN": {"cell_angstrom": [10.5, 10.5, 30.0], "elements": "O O Si O O O O O O Si Si O Si Si Si O O O Si O O O Si O O O Si Si O O Si O O O Si O Si O O Si O O O O O Si O Si O Si Si O O Si Si Si O O O O O Si O O O O Si Si O O O O Hf O O Hf Hf O O Hf O O O Hf O O O O O O O O O Hf O O O Hf Hf O O Hf O Hf O O Hf O Hf O Hf O O O Hf O Hf Hf O O O O O Hf Hf O Hf Hf Hf Hf O O O O O O Hf O O O O Hf O O P O O Lu Lu Lu O P O O O P P O O O Lu O O O O O O O", "tags": "011110111000001011111011111000010110111000100010011000110110111011010101211221211111222112112222112221111222212121111222221121121111112211222222111111111111111111111111", "positions_angstrom": [[4.499, 5.243, 8.27], [1.78, 2.07, 9.851], [6.524, 3.932, 11.851], [6.741, 9.471, 12.248], [3.168, 6.725, 12.932], [5.368, 9.921, 8.099], [3.383, 5.767, 10.469], [0.907, 10.034, 9.876], [9.305, 5.581, 11.163], [0.792, 3.009, 8.92], [7.914, 2.068, 6.646], [8.447, 5.785, 8.779], [2.76, 0.124, 5.905], [0.438, 2.083, 6.135], [8.748, 6.672, 10.114], [2.792, 8.955, 5.492], [9.308, 0.783, 12.751], [9.979, 7.722, 9.835], [9.387, 3.969, 11.202], [7.456, 7.387, 10.779], [0.915, 2.457, 14.344], [0.823, 3.657, 5.75], [3.368, 7.08, 11.418], [5.88, 1.147, 10.086], [5.034, 0.614, 14.147], [5.599, 2.58, 12.124], [2.159, 0.569, 10.429], [3.788, 9.513, 8.293], [1.086, 4.467, 8.201], [6.609, 2.054, 5.64], [2.963, 7.455, 6.323], [0.669, 5.156, 14.492], [4.731, 3.863, 6.015], [2.297, 3.766, 12.699], [4.489, 4.819, 9.832], [4.02, 1.155, 5.487], [0.944, 3.896, 13.485], [10.64, 6.205, 16.894], [4.861, 7.794, 11.283], [8.201, 5.135, 7.322], [9.337, 1.757, 5.892], [6.716, 5.608, 6.753], [10.371, 9.04, 12.032], [8.079, 3.522, 7.35], [2.84, 0.066, 7.524], [6.01, 0.874, 8.515], [5.871, 4.918, 10.737], [5.057, 2.26, 6.173], [9.622, 5.495, 6.552], [0.723, 3.252, 17.467], [4.729, 2.015, 10.835], [3.342, 8.028, 7.8], [1.396, 0.926, 5.445], [5.08, 5.308, 6.74], [1.24, 6.109, 15.678], [6.615, 5.798, 14.328], [7.493, 1.018, 7.836], [2.019, 7.881, 10.899], [7.997, 2.314, 14.711], [1.676, 6.366, 6.34], [10.118, 3.681, 12.586], [6.381, 7.954, 11.904], [10.031, 3.312, 9.882], [4.261, 6.503, 5.942], [3.371, 10.042, 9.792], [7.9, 3.319, 11.285], [0.707, 5.04, 6.689], [0.623, 8.605, 10.568], [0.707, 1.94, 7.717], [4.179, 3.24, 9.962], [5.08, 1.998, 7.786], [3.5, 1.207, 11.477], [9.386, 5.461, 22.35], [6.157, 2.781, 19.757], [9.866, 3.152, 16.519], [4.134, 2.874, 23.456], [7.634, 2.875, 23.458], [5.072, 10.866, 16.648], [5.883, 6.823, 23.83], [0.511, 6.464, 19.55], [0.633, 1.989, 18.564], [0.684, 4.461, 18.602], [4.05, 2.373, 18.327], [8.673, 6.614, 17.094], [0.63, 9.597, 22.074], [9.387, 4.019, 23.88], [4.134, 9.596, 22.071], [2.241, 9.977, 17.775], [7.98, 4.859, 17.973], [4.138, 6.875, 21.872], [2.737, 5.647, 16.123], [9.217, 10.315, 20.124], [7.628, 9.595, 22.072], [9.378, 10.709, 22.357], [7.632, 6.877, 21.872], [9.379, 1.575, 23.83], [5.873, 3.226, 16.83], [0.533, 3.193, 20.256], [5.882, 10.713, 22.36], [7.638, 4.346, 22.064], [2.383, 4.016, 23.873], [7.578, 8.959, 19.733], [2.295, 10.38, 20.234], [9.317, 0.997, 18.528], [7.754, 1.91, 17.672], [0.634, 6.877, 21.87], [5.886, 5.463, 22.349], [5.883, 1.578, 23.836], [0.631, 8.12, 23.46], [9.046, 2.628, 19.853], [4.132, 8.121, 23.46], [4.148, 5.126, 18.474], [9.378, 9.265, 23.884], [9.521, 8.5, 16.218], [5.815, 1.395, 18.228], [1.053, 8.365, 19.214], [3.93, 3.93, 16.527], [0.632, 2.873, 23.454], [2.382, 6.821, 23.826], [4.136, 4.345, 22.062], [2.382, 1.574, 23.827], [0.63, 1.626, 21.871], [3.52, 8.431, 19.188], [9.805, 1.53, 15.011], [7.629, 8.12, 23.461], [6.498, 7.108, 13.352], [7.684, 3.528, 16.314], [2.382, 10.708, 22.355], [7.662, 4.102, 19.82], [4.426, 6.748, 19.684], [2.329, 5.97, 20.24], [6.28, 10.514, 19.724], [5.842, 5.215, 20.329], [0.36, 10.256, 14.191], [4.14, 1.626, 21.873], [2.382, 9.264, 23.883], [4.244, 3.606, 19.836], [6.122, 7.708, 19.444], [7.63, 1.626, 21.874], [0.634, 4.346, 22.06], [5.879, 9.268, 23.889], [2.386, 5.46, 22.349], [9.382, 6.823, 23.828], [5.885, 4.021, 23.875], [2.281, 9.343, 19.144], [10.179, 0.52, 16.666], [5.326, 5.659, 15.274], [7.012, 0.67, 13.34], [3.032, 1.949, 13.582], [3.796, 7.045, 14.805], [7.211, 7.964, 16.404], [10.576, 10.417, 12.694], [8.986, 7.408, 18.901], [9.536, 5.173, 20.334], [2.058, 3.189, 16.675], [4.388, 10.404, 15.363], [8.133, 9.19, 16.318], [2.885, 10.761, 15.224], [4.56, 8.908, 15.272], [6.746, 4.571, 13.282], [1.15, 9.501, 16.064], [2.432, 3.201, 20.494], [4.063, 3.158, 14.819], [1.323, 0.592, 12.075], [7.886, 5.494, 15.365], [1.617, 7.622, 15.216], [7.898, 10.181, 15.191], [8.011, 9.838, 17.755]]}, "run_times": ["melt and quench of 2 cells with the learned potential PET-MAD, 64 runs (168 atoms): 2,691 to 5,800 s each on 4 vCPUs (AMD EPYC, Intel Xeon).", "r²SCAN relaxation, 128 runs (168 atoms): 142 to 1,393 s each on 16 vCPUs (AMD EPYC, Intel Xeon).", "HSE06 single point, 4 runs (168 atoms): 432 to 876 s each on 16 vCPUs (AMD EPYC, Intel Xeon)."]}